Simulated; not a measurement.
{"formula": "RbYTe2", "space_group": "P6_3/mmc", "property": "orbital make-up of the electronic states", "method": {"name": "r²SCAN+rVV10, with Löwdin's projections of the states", "program": "our DFT code", "known_error": "In our tests on 61 crystals, our DFT code and VASP agreed within 0.05 eV on a centre and 1 point on a share nine times in ten, but another choice of orbitals often changes a share by 10 to 60% of itself, and typically moves a centre by 0.1 eV, or by 0.3 for an early metal's d and 0.7 for a metal's p."}, "notes": ["Our DFT code projects the states on free atoms' orbitals, made orthogonal by Löwdin's method, and our own script averages over energy, so counts and shares are approximate.", "A shell's centre is the mean energy of the middle 80% of its filled states, over all its element's atoms, and its marks are the means around their 10% and 90% points. Its count includes its share of the bonds, so a formally empty shell has one too.", "Energies are from the valence-band top, and states are counted down to −17 eV. A shell may have gaps between its marks, so its centre is a mean and needn't be a level. Weight in a distant band can pull a mark far out, and the centre too.", "The shares of the highest filled and the lowest empty state are means over any states that are degenerate with them. Those within 0.3 eV can differ, since a flatter band nearby can outweigh that state.", "The rest of the states lies in shells that aren't named, such as most elements' outer s, or in no orbital, as between the atoms. Most metals' empty p shells aren't projected on, so their neighbours' counts and shares take in part of that weight.", "The d shell of Y is wide enough to take in part of the neighbours' states, so its weight in the filled states can be too high.", "These states are calculated without spin–orbit coupling, which would split Rb 4p and Te 5p.", "The remaining notes are on the crystal's structure and ground state.", "The gap in r²SCAN+rVV10 is typically 20 to 30% too narrow, by our tests.", "With spin–orbit coupling a gap in r²SCAN+rVV10 is usually too narrow, so it needn't be nearer the real one than the gap without."], "values": {"filled_shells": {"Rb 4p": {"electrons_per_atom": 6.0, "centre_eV": -11.2, "lower_mark_eV": -11.4, "upper_mark_eV": -10.7}, "Y 4d": {"electrons_per_atom": 1.8, "centre_eV": null, "lower_mark_eV": null, "upper_mark_eV": -1.1}, "Te 5s": {"electrons_per_atom": 1.7, "centre_eV": -10.01, "lower_mark_eV": -10.8, "upper_mark_eV": -9.6}, "Te 5p": {"electrons_per_atom": 4.9, "centre_eV": -1.63, "lower_mark_eV": -2.7, "upper_mark_eV": -0.7}}, "shares_within_0.3_eV_of_the_valence_band_top_percent": {"Te 5p": 94, "Y 4d": 4, "the rest": 2}, "shares_within_0.3_eV_of_the_conduction_band_bottom_percent": {"Y 4d": 77, "Te 5p": 7, "the rest": 16}, "shares_of_the_highest_filled_state_percent": {"Te 5p": 99, "the rest": 1}, "shares_of_the_lowest_empty_state_percent": {"Y 4d": 78, "Te 5p": 5, "the rest": 17}}, "structure": {"cell": {"a": 4.48, "c": 16.929}, "sites": [["Rb", "2c", "1/3", "2/3", 0.25], ["Y", "2a", 0, 0, 0], ["Te", "4f", "1/3", "2/3", 0.6009]], "relaxed_in": "r²SCAN+rVV10", "starting_structure": "a calculated one from the Materials Project"}, "ground_state": {"method": "r²SCAN+rVV10", "program": "our DFT code", "energy_above_hull_meV_per_atom": 0, "magnetic_order": "none"}, "notes_on_the_results": {"notes": ["Part of Y 4d lies far down, among the s bands, which pull its lower mark down to −8.5 eV, and can pull its centre too, which comes out at −2.31 eV, so neither is given as a value.", "The highest energy at which Rb 4p holds most of the states is −11.05 eV, and the next band begins 0.30 eV above that."]}, "run_times": {"this_property": ["Our DFT code, r²SCAN+rVV10 single point with density of states (8 atoms, 147 k-points, 784-point k-mesh for the density of states): 13 s on 16 vCPUs (AMD EPYC)."]}}